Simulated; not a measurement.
{"formula": "Y2N", "space_group": "R-3m", "property": "magnetic ground state among collinear orders", "method": {"name": "r²SCAN+rVV10", "program": "dft", "known_error": "On metals with no moment on V to Ni or in an f shell in our tests, it told rightly whether a magnet has a net moment or is an antiferromagnet in 4 of 7, gave moments to 7 of 18 that have no magnetic order, and made weak magnets' moments several times too large. Its competing phases and elements may have used one too. Put on one zero, their energies agreed within 0.13 meV per atom in nine of ten, but about one magnetic run in fifty ended in another state."}, "notes": ["The moments are spins alone, and a site's is that within a sphere whose radius is about 0.4 of its atom's shortest bond."], "caution": "Some of these results are doubtful; see the notes after them.", "values": {"magnetic_order": "antiferromagnetic", "kind_of_order_is_decided_in_this_method": true, "net_moment_μB_per_formula_unit": 0.0, "site_moments_μB": {"Y": [0.13, -0.13], "N": [0.04, -0.04]}, "list_of_orders": [{"order": "the ground state's order", "energy_meV_per_magnetic_atom": -10.9}, {"order": "parallel spins", "energy_meV_per_magnetic_atom": 0}]}, "structure": {"cell": {"a": 3.509, "c": 17.685}, "sites": [["Y", "6c", 0, 0, 0.2585], ["N", "3a", 0, 0, 0]], "relaxed_in": "r²SCAN+rVV10", "starting_structure": "a calculated one from the Alexandria database"}, "ground_state": {"method": "r²SCAN+rVV10", "program": "dft", "energy_above_hull_meV_per_atom": 81}, "notes_on_the_results": {"notes": ["By their coarse meshes of k-points, the list's energies can be several meV off.", "Spins are parallel out to 3.51 Å, and opposed in all of the Y–Y pairs at 3.83 Å and in none at 4.84 Å. The spins form (001) layers 2.6 to 3.2 Å apart, two up and two down. The pairs that N bridges at over 140° are Y–N–Y at 4.84 Å (180°), all parallel. Only some starts reach its moments, and DFT often gives such a metal moments that the real one lacks, so this one's may not be real.", "This is the lowest state found from seven collinear starts. The list's distances and energies, per Y, are from rougher runs with fewer k-points, on the structure relaxed from parallel spins. With the two compared states relaxed and with the full k-points, this state lies 13.7 meV per Y below the state without moments."]}}